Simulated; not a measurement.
{"formula": "FeZnSb6", "space_group": "C2/m", "property": "Mössbauer parameters", "of": {"nucleus": "121Sb"}, "method": {"name": "r²SCAN+rVV10", "program": "dft", "known_error": "In our tests its isomer shifts missed 16 measured ones by 0.5 mm/s on average, and its quadrupole couplings missed 83 measured ones of various elements, three of them Sb's, by 10% in the median."}, "notes": ["The parameters are for atoms at rest. Velocities are for the γ ray of 37.13 keV. The coupling is eQVzz, for the ground level's tabulated quadrupole moment Q of −543 mb (Stone, IAEA, INDC(NDS)-0833, 2021). A site's number counts its element's sites in the structure's order.", "The hyperfine field rests on the calculated magnetic order, leaves out its orbital and dipolar parts, and isn't given as a value. At Sb in Pd₂MnSb it was 15% too large (Phys. Rev. C 13, OSTI 7362589).", "The isomer shift is against InSb, from the density at the nucleus by a straight line that is fitted to the measured shifts of 16 sites. In our tests that line put InSb itself at +0.47 mm/s, and not at zero. How well it ranks similar crystals hasn't been tested.", "Spin–orbit coupling is left out, which can move the gradients at and beside Sb. In our tests it moved some heavy elements' by next to nothing, and Bi's in Bi₂Se₃ by over half.", "The gradients are those of the magnetic state, whose order, uneven filling of the orbitals or slight distortion can give a site a gradient or an asymmetry that the structure's symmetry forbids.", "Where the asymmetry is near 1, the signs and Vzz's axis say little.", "The remaining notes are on the crystal's structure and ground state.", "r²SCAN puts the magnetic metals Cr, Fe and Co too low in energy beside many of their compounds, so one that has been made can seem unstable, most of all where that element is among its competing phases.", "r²SCAN+rVV10 can give a metal moments that are too large, or that the real one lacks, and can choose the wrong order."], "caution": "Some of these results are doubtful; see the notes after them.", "structure": {"cell": {"a": 13.199, "b": 9.239, "c": 9.384, "beta": 134.4}, "sites": [["Fe", "4e", 0.25, 0.25, 0], ["Zn", "4f", 0.25, 0.25, 0.5], ["Sb", "4i", 0.1413, 0, 0.2915], ["Sb", "4i", 0.1748, 0, 0.0191], ["Sb", "8j", 0.0147, 0.3437, 0.858], ["Sb", "8j", 0.1525, 0.1593, 0.6677]], "relaxed_in": "r²SCAN+rVV10", "starting_structure": "a calculated one from the Alexandria database"}, "values": {"sites": {"Sb1": {"isomer_shift_mm_per_s": -1.62, "quadrupole_coupling_mm_per_s": 1.98, "Vzz_1e21_V_per_m2": 4.52, "asymmetry": 0.97, "contact_hyperfine_field_T": null}, "Sb2": {"isomer_shift_mm_per_s": -0.98, "quadrupole_coupling_mm_per_s": 11.84, "Vzz_1e21_V_per_m2": -27.0, "asymmetry": 0.64, "Vzz_axis": "along b", "contact_hyperfine_field_T": null}, "Sb3": {"isomer_shift_mm_per_s": -1.4, "quadrupole_coupling_mm_per_s": 8.06, "Vzz_1e21_V_per_m2": -18.4, "asymmetry": 0.43, "Vzz_axis": "towards a neighbouring Fe", "contact_hyperfine_field_T": null}, "Sb4": {"isomer_shift_mm_per_s": -1.28, "quadrupole_coupling_mm_per_s": 7.54, "Vzz_1e21_V_per_m2": -17.2, "asymmetry": 0.64, "Vzz_axis": "at 16° to its shortest bond (to Fe)", "contact_hyperfine_field_T": null}}, "mean_isomer_shift_mm_per_s": -1.33}, "ground_state": {"method": "r²SCAN+rVV10", "program": "dft", "energy_above_hull_meV_per_atom": 108, "magnetic_order": "antiferromagnetic"}, "notes_on_the_results": {"notes": ["At Sb1 the asymmetry is so near 1 that the quadrupole coupling and Vzz have no sign.", "At Sb1 the calculation gives a contact hyperfine field of zero.", "At Sb2 the calculation gives a contact hyperfine field of zero.", "At Sb3 the calculation gives a contact hyperfine field of size 8.0 T.", "At Sb4 the calculation gives a contact hyperfine field of size 10.3 T.", "By Löwdin's projections, Sb2's valence shell holds 1.72 s and 3.24 p electrons, of which the p orbital along the axis of Vzz holds 1.24 electrons, and the two across it 1.00 each on average; Sb3's valence shell holds 1.77 s and 3.38 p electrons, of which the p orbital along the axis of Vzz holds 1.24 electrons, and the two across it 1.07 each on average; Sb4's valence shell holds 1.76 s and 3.39 p electrons, of which the p orbital along the axis of Vzz holds 1.25 electrons, and the two across it 1.07 each on average. These counts move charge from anions to cations, so they compare only between sites with like neighbours, and to about 0.03 electron. In our tests such counts followed large changes of a gradient, but not always those of about 10%. In a few test crystals an s electron was worth about −19 mm/s of shift, and a p electron +1."]}, "run_times": {"this_property": ["r²SCAN+rVV10 single point with electric field gradients, 2 runs (32 atoms, spin-polarised): 3.4 min (72 k-points) and 6.8 min (128 k-points) on 16 vCPUs (Intel Xeon).", "r²SCAN+rVV10 single point (32 atoms, 108 k-points, spin-polarised): 8.5 min on 16 vCPUs (Intel Xeon).", "Together these used 5.0 vCPU-hours."]}}